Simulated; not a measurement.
{"formula": "Sc5NiIn4", "space_group": "P4/mmm", "property": "a calculation that gave no result", "of": {"calculation": "magnetocrystalline anisotropy", "settings": {"functional": "r2SCAN", "self-consistent": false}}, "method": {"name": "magnetocrystalline anisotropy, for the crystal as relaxed in r²SCAN", "program": "dft"}, "notes": ["The remaining notes are on the crystal's structure and ground state.", "r²SCAN can give a metal moments that are too large, or that the real one lacks, and can choose the wrong order."], "caution": "The crystal's structure or ground state is in some doubt; see the notes after the results.", "structure": {"cell": {"a": 3.199, "c": 20.492}, "sites": [["Sc", "1a", 0, 0, 0], ["Sc", "2g", 0, 0, 0.2129], ["Sc", "2g", 0, 0, 0.4258], ["Ni", "1d", 0.5, 0.5, 0.5], ["In", "2h", 0.5, 0.5, 0.1063], ["In", "2h", 0.5, 0.5, 0.318]], "relaxed_in": "r²SCAN", "starting_structure": "a calculated one from the Alexandria database"}, "ground_state": {"method": "r²SCAN", "program": "dft", "energy_above_hull_meV_per_atom": 28, "magnetic_order": "ferrimagnetic", "kind_of_order_is_decided_in_this_method": false}, "notes_on_the_results": {"notes": ["The anisotropy is not settled, since the spins' response to spin–orbit coupling could not be solved.", "The remaining notes are on the crystal's structure and ground state.", "The magnetic order is undecided, since the lowest states are too close to rank with confidence."]}, "run_times": {"this_calculation": ["r²SCAN single point with force-theorem magnetic anisotropy, stopped by an error (10 atoms, 196 k-points, spin-polarised): 32 s on 16 vCPUs (AMD EPYC)."]}}